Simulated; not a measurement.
{"formula": "Na2ScCrF8", "space_group": "Cmmm", "property": "relaxed structure and formation energy", "method": {"name": "r²SCAN+U (U = 1 eV on Cr)", "program": "dft", "known_error": "On oxides and halides with a U in our tests, it missed measured formation enthalpies by 0.03 eV per atom and volumes by 1% on average. Its competing phases and elements may have used any of our builds. Put on one zero, their energies agreed within 0.13 meV per atom in nine of ten, but about one magnetic run in fifty ended in another state."}, "notes": ["A learned potential took the relaxation's first steps, and DFT finished it. No distortion of lower symmetry was looked for, except any that an order of spins or orbitals brings, so the crystal may be unstable against one.", "The hull is built from a list of measured and predicted phases of these elements, in the same method. Most of those were relaxed by a learned potential and then loosely by DFT, which in a few left the potential's cell as it was.", "The energies of the metals with a U, and of O₂, F₂ and Cl₂, each have a shift that is fitted to measured formation enthalpies.", "In our tests on fluorides of Cr and Co, the method favoured the metal's higher valence by about 0.2 eV per metal atom, which bears on the energy above the hull.", "A label such as F1 counts that element's sites, in the structure's order.", "The formation energy is relative to bcc Na, hcp Sc (ferromagnetic in r²SCAN, unlike the real metal; the moments lower that metal by about 40 meV per Sc atom), Cr's fitted energy and F₂'s fitted energy.", "Our list of phases has no other structure of this formula, so none was compared.", "In our tests on five chlorides and bromides, the gap in r²SCAN with a U was up to 1.5 eV too narrow. We have tested no fluoride, whose gap may be several eV too narrow.", "r²SCAN+U can choose the wrong magnetic order, or give one to a crystal that really has none."], "caution": "Some of these results are doubtful; see the notes after them.", "values": {"formation_energy_eV_per_atom": -3.437, "energy_above_hull_meV_per_atom": 41, "band_gap_eV": 3.6, "gap_is_direct": false, "least_direct_gap_eV": 3.62, "density_g_per_cm3": 3.12, "volume_Å3_per_atom": 13.1, "magnetic_order": "ferromagnetic", "kind_of_order_is_decided_in_this_method": false, "net_moment_μB_per_formula_unit": 3.0, "dimensions_of_bonding": 3, "is_polar": false, "nearest_neighbours_Å": {"Cr–F": 1.87, "Sc–F": 1.95, "Na–F": 2.21}, "neighbours": {"Na": "6 F (2 at 2.21, 2 at 2.22 and 2 at 2.33 Å) [NaF₆ octahedron, angles 86 to 92°]", "Sc": "6 F (2 at 1.95 and 4 at 2.08 Å) [ScF₆ octahedron, angles 74 to 106°]", "Cr": "6 F (2 at 1.87 and 4 at 1.96 Å) [CrF₆ octahedron, angles 80 to 100°]", "F1": "1 Sc at 1.95 Å and 2 Na at 2.22 Å", "F2": "1 Cr at 1.87 Å and 2 Na at 2.21 Å", "F3": "1 Cr at 1.96 Å, 1 Sc at 2.08 Å and 1 Na at 2.33 Å"}, "shortest_distances_of_other_pairs_Å": {"Na–Na": 3.08, "Sc–Cr": 3.17, "Na–Cr": 3.79, "Na–Sc": 3.83}, "lowest_mixture_of_other_formulas": [{"formula": "Na3CrF6", "space_group": "P2_1/c", "share_of_atoms": 0.417, "formation_energy_eV_per_atom": -3.083, "structure_is_from": "the Materials Project"}, {"formula": "ScF3", "space_group": "Pm-3m", "share_of_atoms": 0.333, "formation_energy_eV_per_atom": -4.272, "structure_is_from": "the Materials Project"}, {"formula": "NaCrF4", "space_group": "P2_1/c", "share_of_atoms": 0.25, "formation_energy_eV_per_atom": -3.074, "structure_is_from": "the Materials Project"}], "energy_above_that_mixture_meV_per_atom": 41}, "structure": {"cell": {"a": 6.931, "b": 7.161, "c": 6.332}, "sites": [["Na", "4k", 0, 0, 0.2572], ["Sc", "2b", 0.5, 0, 0], ["Cr", "2c", 0.5, 0, 0.5], ["F", "4g", 0.2179, 0, 0], ["F", "4h", 0.23, 0, 0.5], ["F", "8n", 0, 0.3247, 0.2624]], "relaxed_in": "r²SCAN+U (U = 1 eV on Cr)", "before_relaxation": {"source": "a calculated one from the Alexandria database", "space_group": "Cmmm", "cell": {"a": 7.043, "b": 7.366, "c": 6.436}, "sites": [["Na", "4k", 0, 0, 0.256], ["Sc", "2b", 0.5, 0, 0], ["Cr", "2c", 0.5, 0, 0.5], ["F", "4g", 0.2199, 0, 0], ["F", "4h", 0.2294, 0, 0.5], ["F", "8n", 0, 0.327, 0.2605]]}}, "notes_on_the_results": {"notes": ["The lowest orders that were compared lie within 1 meV per magnetic atom of each other, so in this method the crystal would order only below about 10 K, if at all, unless other pairs of spins couple more strongly.", "Through its 6 F, Na shares edges with 2 Na, and corners with 4 Sc and 4 Cr. Through its 6 F, Sc shares edges with 2 Cr, and corners with 8 Na. Through its 6 F, Cr shares edges with 2 Sc, and corners with 8 Na.", "The magnetic order is undecided, since the lowest states are too close to rank with confidence.", "Occupations of the d shells' natural orbitals, out of 1 for each spin, with U = 1 eV on Cr: Cr, majority 0.98, 0.97 × 2, 0.26, 0.22 and minority 0.21, 0.17, 0.10, 0.09, 0.06.", "The band gap is indirect, from the zone-boundary point k = (0, 1, 0.5) to a point near k = (0, 0.5, 0.5). Both edges of the gap belong to the majority spin. The least direct gap within one spin lies at a point near k = (0, 0.76, 0.5). Here k is in the reciprocal axes of the conventional cell."]}, "run_times": {"relaxation_and_ground_state": ["The learned potential PET-OMat, first guess at the structure, which DFT may not use (12 atoms): 6 s on 4 vCPUs (AMD EPYC).", "r²SCAN+U single point, 10 runs: from 6 s (12 atoms, 72 k-points, light settings) to 56 s (24 atoms, 32 k-points, spin-polarised, light settings) on 4 vCPUs (Intel Xeon), summing to 3.1 min.", "r²SCAN+U single point (24 atoms, 128 k-points, spin-polarised): 18 s on 16 vCPUs (Intel Xeon).", "r²SCAN+U relaxation (12 atoms, 60 k-points, spin-polarised, 6 steps): 12 s on 16 vCPUs (Intel Xeon).", "r²SCAN+U single point with band energies, 2 runs (12 atoms, 256 k-points, spin-polarised): 8 s (bands at 43 k-points) and 14 s (bands at 91 k-points) on 16 vCPUs (Intel Xeon).", "Together these used 27 vCPU-minutes."]}}